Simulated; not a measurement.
{"formula": "EuMnBi2", "space_group": "I4/mmm", "property": "Mössbauer parameters", "of": {"nucleus": "151Eu"}, "method": {"name": "r²SCAN+rVV10", "program": "dft", "known_error": "In our tests its isomer shifts missed 26 measured ones by 1.3 mm/s on average, of a range of 14."}, "notes": ["The parameters are for atoms at rest. Velocities are for the γ ray of 21.54 keV. The coupling is eQVzz, for the ground level's tabulated quadrupole moment Q of +903 mb (Stone, IAEA, INDC(NDS)-0833, 2021).", "The isomer shift is against EuF₃, from the density at the nucleus by a straight line that is fitted to the measured shifts of 26 sites. It spreads the shifts of Eu(II) about half as widely again as they are measured. For Eu(III) it has held only in oxides and a fluoride. Beside Cl and Br, r²SCAN left that ion partly divalent, and its shift 4 mm/s too low. We haven't compared this nucleus's calculated couplings with measured ones.", "Spin–orbit coupling is left out, which can move the gradients at and beside Eu and Bi. In our tests it moved some heavy elements' by next to nothing, and Bi's in Bi₂Se₃ by over half.", "The gradients are those of the magnetic state, whose order, uneven filling of the orbitals or slight distortion can give a site a gradient or an asymmetry that the structure's symmetry forbids.", "In a metal, Eu that is really trivalent or of intermediate valence can come out too nearly divalent, with a shift that is several mm/s too low.", "The remaining notes are on the crystal's structure and ground state.", "r²SCAN can make the volume of a compound of divalent Eu 5% too small.", "r²SCAN+rVV10 can give a metal moments that are too large, or that the real one lacks, and can choose the wrong order."], "caution": "The crystal's structure or ground state is in some doubt; see the notes after the results.", "values": {"sites": {"Eu": {"isomer_shift_mm_per_s": -11.1, "quadrupole_coupling_mm_per_s": 1.25, "Vzz_1e21_V_per_m2": 0.99, "asymmetry": 0.1, "Vzz_axis": "along c"}}}, "structure": {"cell": {"a": 4.522, "c": 22.105}, "sites": [["Eu", "4e", 0, 0, 0.1152], ["Mn", "4d", 0, 0.5, 0.25], ["Bi", "4c", 0, 0.5, 0], ["Bi", "4e", 0, 0, 0.3285]], "relaxed_in": "r²SCAN+rVV10", "starting_structure": "a calculated one from the Materials Project"}, "ground_state": {"method": "r²SCAN+rVV10", "program": "dft", "energy_above_hull_meV_per_atom": 5, "magnetic_order": "antiferromagnetic", "kind_of_order_is_decided_in_this_method": false}, "notes_on_the_results": {"notes": ["No hyperfine field is given, since in our tests at Eu and Gd its contact part was 3 to 8 times the whole measured field.", "The remaining notes are on the crystal's structure and ground state.", "The crystal lies 5 meV per atom above another structure of this formula, one built by analogy in space group P4/nmm.", "The magnetic order is undecided, since the lowest states are too close to rank with confidence.", "In its magnetic order, a distortion strains the crystal by up to 0.6% and shifts atoms by up to 0.02 Å, which is averaged out in the structure that is given.", "r²SCAN puts europium's filled 4f states too high, which often closes a gap. In that functional the crystal's electrons nearly fill whole bands, so the real one may well be a semiconductor.", "Spin–orbit coupling takes the ground state's density of states at the Fermi level from 0.21 to 0.15 per eV per atom."]}, "run_times": {"this_property": ["r²SCAN+rVV10 single point with electric field gradients, 2 runs (8 atoms, spin-polarised): 87 s (800 k-points) and 3.0 min (1,944 k-points) on 16 vCPUs (AMD EPYC)."]}}